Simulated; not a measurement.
{"formula": "CsNa3P4O12·4H2O", "space_group": "Imm2", "property": "piezoelectric response", "method": {"name": "r²SCAN, from the Berry phases and stresses of strained cells, the Born charges and the vibrations at Γ, at 0 K", "program": "dft", "known_error": "In our tests of r²SCAN on three crystals like wurtzite, d₃₃ was 2 to 20% from the measured one, and a soft crystal's coefficients, or those whose electrons' and atoms' parts largely cancel, can be much further off."}, "notes": ["The H nuclei's zero-point motion is left out, and can change the response greatly where a hydrogen bond is short or a group of atoms turns easily.", "The coefficients are the independent ones of one domain, in Voigt's notation, with x along a and y in the plane of a and b. e is for a held strain, and d for a free crystal. Both change sign in the inverted crystal.", "The remaining notes are on the crystal's structure and ground state.", "The gap in r²SCAN is typically 20 to 30% too narrow, by our tests."], "values": {"largest_longitudinal_e_C_per_m2": 0.27, "largest_longitudinal_d_pC_per_N": 5.9, "largest_shear_d_pC_per_N": 9.4, "size_of_hydrostatic_d_pC_per_N": 5.7, "largest_longitudinal_g_mV_m_per_N": 136, "largest_thickness_coupling_k2_percent": 3.5, "largest_shear_thickness_coupling_k2_percent": 2.8, "largest_clamped_film_e31f_C_per_m2": 0.12, "largest_harvesting_figure_GPa": 0.35, "e_C_per_m2": {"e15": -0.16, "e24": -0.09, "e31": -0.21, "e32": -0.02, "e33": -0.23}, "d_pC_per_N": {"d15": -9.4, "d24": -6.8, "d31": -2.0, "d32": 1.4, "d33": -5.1}, "elastic_constants_GPa": {"C11": 74.0, "C12": 18.8, "C13": 16.9, "C22": 64.5, "C23": 14.2, "C33": 42.9, "C44": 13.2, "C55": 17.2, "C66": 19.8}}, "structure": {"cell": {"a": 7.765, "b": 14.376, "c": 6.949}, "sites": [["Cs", "2a", 0, 0, -0.0099], ["Na", "2b", 0, 0.5, 0.3217], ["Na", "4d", 0, 0.2795, 0.2729], ["H", "8e", 0.0993, 0.2444, 0.9038], ["H", "8e", 0.0989, 0.3598, 0.6557], ["P", "8e", 0.1952, 0.1018, 0.5039], ["O", "4c", 0.2016, 0, 0.4043], ["O", "4d", 0, 0.1066, 0.5802], ["O", "4d", 0, 0.2147, 0.9626], ["O", "4d", 0, 0.3696, 0.5718], ["O", "8e", 0.1962, 0.3953, 0.1789], ["O", "8e", 0.2215, 0.169, 0.3429]], "relaxed_in": "r²SCAN", "starting_structure": "a measured one from the Crystallography Open Database"}, "ground_state": {"method": "r²SCAN", "program": "dft", "energy_above_hull_meV_per_atom": 33, "magnetic_order": "none"}, "notes_on_the_results": {"notes": ["The longitudinal e is largest in size along (x, y, z) = (0.64, 0.00, 0.77), at −0.27 C/m². Of that, −0.14 comes from the electrons with the atoms held, and −0.13 from the atoms' shifts, to which the vibration at 150 cm⁻¹ (71% Na and 26% O, by kinetic energy) gives −0.08.", "A plate's most nearly longitudinal thickness vibration has a coupling k² of up to 3.5%, with the plate's normal along (x, y, z) = (0.39, 0.00, 0.92). Along it, the static permittivity with the cell held is 4.5, and the stiffness against stretching is 46 GPa. A shear thickness vibration's k² is up to 2.8%, with the normal along a. Its motion is along (x, y, z) = (0.00, 0.00, 1.00), with an e of 0.16 C/m² in size and a stiffness at zero field of 17.2 GPa. The static permittivity along that normal is 5.9.", "In a film that its substrate holds in the plane, the transverse coefficient e₃₁,f, which is the charge on its faces for a stretch in the plane, is up to 0.12 C/m² in size, with the film's normal along c. With that normal, e₃₁,f is −0.12 C/m² for a stretch along (x, y, z) = (1.00, 0.00, 0.00), against +0.06 for one across that. Of the −0.12, −0.08 comes from the electrons with the atoms held, and −0.04 from the atoms' shifts. The harvesting figure e₃₁,f²/ε is up to 0.35 GPa, with the normal along c, where the film's relative permittivity is 4.3.", "In size, the largest longitudinal d is 5.9 pC/N, along (x, y, z) = (0.63, 0.00, 0.78). The largest voltage coefficient g of a plate with electrodes on its faces, which is d over the free crystal's permittivity, both along its normal, is 136 mV m/N, along (x, y, z) = (0.45, 0.00, 0.89). The largest shear coefficient of any cut is 9.4 pC/N in size, with the field along a, and the shear in a plane that contains the field. The hydrostatic coefficient, which is the polarisation that an equal pressure on all sides gives, is 5.7 pC/N in size. For a field along the polar axis, in whichever sense gives the larger result, the least of the three principal strain coefficients is −1.4 pC/N."]}, "run_times": {"this_property": ["r²SCAN DFPT Γ-point phonons, permittivity and Born charges with their ground state (32 atoms, 32 k-points, further k-points of its own for the field's response): 2.4 min on 16 vCPUs (Intel Xeon).", "r²SCAN single point with Berry-phase polarisation (32 atoms, 4×4×4 k-mesh): 28 s on 4 vCPUs (Intel Xeon).", "r²SCAN single point with Berry-phase polarisation, 6 runs (32 atoms, 4×4×4 k-mesh): 6 to 25 s each on 16 vCPUs, summing to 79 s.", "Together these used 61 vCPU-minutes."]}}